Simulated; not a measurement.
{"formula": "Bi2Se3", "space_group": "R-3c", "property": "refractive index and optical absorption", "method": {"name": "r²SCAN+rVV10 by independent particles, moved to HSE06's gap, without excitons, local fields, phonons or spin–orbit coupling", "program": "dft", "known_error": "In our test on PbTe, whose gap spin–orbit coupling nearly closes, this method falsely made it a solar cell of 28% efficiency."}, "notes": ["If p, d or f levels of Bi form a band edge, spin–orbit coupling mixes them, which can brighten a weak or forbidden transition, though not one that parity forbids, and can shrink the spread between polarisations.", "The onsets share the error of HSE06's gap. In our tests on 56 compounds of Tl, Pb or Bi, HSE06 without spin–orbit coupling missed the measured gap by 0.5 eV on average, and was usually too wide.", "Coordinates of k are in the reciprocal axes of the conventional cell.", "The remaining notes are on the crystal's structure and ground state.", "The ground state's two gaps alone don't show whether spin–orbit coupling has inverted the bands.", "Without spin–orbit coupling, the gap in r²SCAN+rVV10 of a compound of Pb, Bi or Po can be far wider than the real one, as it is in PbTe and Bi₂Te₃.", "With spin–orbit coupling a gap in r²SCAN+rVV10 is usually too narrow, unless the bands are inverted, so it needn't be nearer the real one than the gap without."], "caution": "Some of these results are doubtful; see the notes after them.", "values": {"refractive_index_at_long_wavelengths": 3.9, "electronic_permittivity": 15.2, "refractive_index_at_589_nm": 5.62, "refractive_index_at_589_nm_by_polarisation": {"across c": 5.78, "along c": 5.29}, "birefringence_at_long_wavelengths": 0.026, "birefringence_at_589_nm": 0.493, "abbe_number": null, "onset_of_direct_absorption_at_1_per_μm_eV": 1.39, "onset_above_band_gap_eV": 0.36, "onset_of_direct_absorption_at_10_per_μm_eV": 1.87, "direct_absorption_at_589_nm_per_μm": 35, "efficiency_of_an_ideal_solar_cell_0.5_μm_thick_by_direct_absorption_percent": 21.9}, "measured": ["Measured on Bi2Se3 (R-3m): electronic permittivity 29 (in the basal plane, 298 K, from oscillator fit, free-carrier term separated, infrared reflectance).", "Measured on Bi2Se3 (R-3m): electronic permittivity 25.6 (in the basal plane, infrared reflectivity).", "Measured on Bi2Se3 (R-3m): electronic permittivity 29 (in the basal plane, 298 K, free-carrier (Drude) part separated, infrared reflectance oscillator fit)."], "structure": {"cell": {"a": 7.387, "c": 19.641}, "sites": [["Bi", "12c", 0, 0, 0.1515], ["Se", "18e", 0.2985, 0, 0.25]], "relaxed_in": "r²SCAN+rVV10", "starting_structure": "a calculated one from the Alexandria database"}, "ground_state": {"method": "r²SCAN+rVV10", "program": "dft", "energy_above_hull_meV_per_atom": 76, "magnetic_order": "none"}, "notes_on_the_results": {"notes": ["Spin–orbit coupling takes much of HSE06's gap, so this spectrum, which lacks it, may be far from the real one.", "Every transition is moved up by 0.20 eV, which makes the least direct gap 1.31 eV, as in HSE06. The band gap in HSE06 is 1.02 eV, and without phonons nothing is absorbed between the two.", "The transition across r²SCAN+rVV10's least direct gap, at a point near k = (0.07, 0, 0.6), is weak: its Kane energy 2|p|²/m is 0.59 eV, as a mean over polarisations (0.17 across c and 1.4 along c). The first transition at that point whose mean Kane energy is 1 eV or more lies 0.43 eV higher.", "Some polarisation reaches 1 per μm at 1.32 eV, and at 1.50 eV all of them do, a spread of 0.18 eV. By axis, it is first reached at 1.50 eV across c and 1.32 eV along c.", "Up to 8 eV, the mean ε₂, smoothed by 0.1 eV, has a peak of 28 at 2.5 eV.", "Light of 589 nm lies above the direct gap, so the index there is the real part of a complex one, which we haven't tested and which can change fast with the wavelength. The mean index doesn't rise from 656 nm to 486, where it is 5.58 and 4.76, so it has no Abbe number.", "Sunlight (AM1.5G) offers 46.9 mA/cm² above the band gap of 1.02 eV, of which a film 500 nm thick on a mirror, with no reflection at its front, absorbs 32.9 by direct transitions. With only the radiative loss of a perfect absorber with that gap, a film's efficiency would be 21.9%.", "Spin–orbit coupling, which is left out, narrows the least direct gap by 0.78 eV, and may move the onsets by as much. A solar cell's efficiency could be far from this one.", "The remaining notes are on the crystal's structure and ground state.", "The crystal lies 76 meV per atom above another structure of this formula, a measured one (COD 9011965) in space group R-3m."]}, "run_times": {"this_property": ["HSE06 single point with band energies (10 atoms, 4×4×4 k-mesh, bands at 5 k-points): 42 s on 16 vCPUs (AMD EPYC).", "r²SCAN+rVV10 single point with independent-particle optics (10 atoms, 5×5×5 k-mesh, 133 bands, k·p interpolation between the k-points): 60 s on 4 vCPUs (AMD EPYC).", "r²SCAN+rVV10 single point with independent-particle optics (10 atoms, 5×5×5 k-mesh, 1 k-point for the optics, 17 empty bands): 19 s on 4 vCPUs (AMD EPYC).", "Together these used 16 vCPU-minutes."]}}